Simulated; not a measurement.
{"formula": "FeNi3", "space_group": "P6_3/mmc", "property": "magnetic ground state among collinear orders", "method": {"name": "r²SCAN", "program": "dft", "known_error": "On metals of V to Ni other than oxides and halides in our tests, it told rightly whether a magnet has a net moment or is an antiferromagnet in 82 of 96, made strong magnets' net moments 14% too large on average, and gave moments to 13 of 22 that have no magnetic order. Its competing phases and elements may have used one too. Put on one zero, their energies agreed within 0.13 meV per atom in nine of ten, but about one magnetic run in fifty ended in another state."}, "notes": ["The moments are spins alone, and a site's is that within a sphere whose radius is about 0.4 of its atom's shortest bond.", "Moments that are too large can reverse the polarisation's sign, as they do in iron.", "r²SCAN puts the magnetic metals Cr, Fe and Co too low in energy beside many of their compounds, so one that has been made can seem unstable, most of all where that element is among its competing phases.", "In our tests r²SCAN made most magnetic metals' net moments too large, a few by over half. A weak moment can be several times too large, and even a large one may not be real."], "caution": "Some of these results are doubtful; see the notes after them.", "values": {"magnetic_order": "ferromagnetic", "kind_of_order_is_decided_in_this_method": true, "net_moment_μB_per_formula_unit": 5.25, "magnetisation_T": 1.41, "site_moments_μB": {"Fe": 3.17, "Ni": 0.81}, "spin_polarisation_at_fermi_level_percent": -60, "list_of_orders": [{"order": "parallel spins", "energy_meV_per_magnetic_atom": 0}, {"order": "spins opposed in 1/3 of the Fe–Fe pairs at 3.51 Å, 2/3 at 4.97 Å and 2/3 at 6.09 Å", "energy_meV_per_magnetic_atom": 81}, {"order": "spins opposed in 2/3 of the Fe–Fe pairs at 3.51 Å, 2/3 at 4.97 Å and none at 6.09 Å", "energy_meV_per_magnetic_atom": 95}, {"order": "spins opposed in 1/3 of the Fe–Fe pairs at 3.51 Å, 2/3 at 4.97 Å and all at 6.09 Å", "energy_meV_per_magnetic_atom": 96}, {"order": "spins opposed in all of the Fe–Fe pairs at 3.51 Å, none at 4.97 Å and all at 6.09 Å", "energy_meV_per_magnetic_atom": 142}]}, "measured": ["Measured on FeNi3 (Cu3Au type (L1_2), Pm-3m): ordered moment 2.97 μB (for Fe, 298 K, neutron diffraction and magnetization).", "Measured on Ni3Fe (phase not stated): ordered moment 0.62 μB (for Ni, chemically ordered, neutron diffraction plus magnetization).", "Measured on FeNi3 (Pm-3m): ordered moment 2.75 μB (for Fe, neutron diffraction).", "Measured on Ni3Fe (Cu3Au type, Pm-3m): ordered moment 0.62 μB (for Ni, ordered state).", "Measured on Ni3Fe (Cu3Au type, Pm-3m): ordered moment 2.99 μB (for Fe, ordered state).", "Measured on FeNi3 (Cu3Au type (L1_2), Pm-3m): ordered moment 0.62 μB (for Ni, 298 K, neutron diffraction and magnetization).", "Measured on Ni3Fe (Pm-3m): saturation magnetisation 1.21 T (aged for maximum atomic ordering, approximate value).", "Measured on Ni3Fe (Cu3Au type, Pm-3m): saturation magnetisation 1.257 T (ordered, approximate).", "Measured on Ni3Fe (fcc): saturation magnetisation 1.265 T (300 K).", "Measured on Ni3Fe (Cu3Au type, Pm-3m): saturation moment per atom 1.2 μB (0 K, ordered state)."], "structure": {"cell": {"a": 4.977, "c": 4.04}, "sites": [["Fe", "2c", "1/3", "2/3", 0.25], ["Ni", "6h", 0.8352, 0.6704, 0.25]], "relaxed_in": "r²SCAN", "starting_structure": "a calculated one from the Alexandria database"}, "ground_state": {"method": "r²SCAN", "program": "dft", "energy_above_hull_meV_per_atom": 21}, "notes_on_the_results": {"notes": ["By their coarse meshes of k-points, the list's energies can be several meV off.", "The polarisation is averaged over about 0.1 eV, and is negative since it favours the minority spin.", "The crystal lies 21 meV per atom above another structure of this formula, a measured one (COD 9013941) in space group Pm-3m.", "This is the lowest state found from nine collinear starts. The list's distances and energies, per Fe or Ni atom, are from rougher runs with fewer k-points, on the structure relaxed from parallel spins. With the two compared states relaxed and with the full k-points, the best other state of short period lies 87 meV per Fe or Ni atom higher. An order that turns over less often, as with two layers up and two down, lies closer to parallel spins, at +81 meV per Fe or Ni atom in the rougher runs, but isn't counted as the best other state. The list leaves out further states, from +106 up."]}}